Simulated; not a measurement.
{"property": "core-level binding energies and their shifts (XPS)", "surface": "AlN(10-10), with one OH on each top Al and one H on each top N", "species": "Hf(NMe2)4 (tetrakis(dimethylamido)hafnium), adsorbed whole. Its Hf is bonded to 1 O of the surface. It accepts 1 hydrogen bond.", "structure_from": "r²SCAN+rVV10 in our DFT code relaxed it, after a search with a learned potential. It's the lowest structure found in which the adsorbate stays whole, but the search also met a lower product of a reaction. In that functional it lies at -1.39 eV from the clean slab and the free adsorbate.", "series": ["Core levels after adsorption of Hf(NMe2)4 on AlN(10-10), changing how the surface is ended"], "slab": "The slab was cut from the bulk crystal, with 4 bilayers and the same ending on its back. That and the lowest 2 bilayers are held. The best arrangements from annealing with the learned potential PET-MAD-S were at most 0.01 eV lower in DFT. Here its cell has 48 Al, 52 N, 12 O, 48 H, Hf and 8 C in all, on 0.93 nm², which makes 1.08 of the added species per nm². The clean face is metastable, as a rearranged form of a slab of 132 atoms lies about 1.3 eV lower in r²SCAN+rVV10.", "definition": "A binding energy is the energy that takes one electron out of that atom's core shell, with the other electrons relaxed and the nuclei held, as in the main line of an X-ray photoelectron spectrum (XPS). It counts from the clean face's vacuum level, with the substrate's own lines held where they are on the clean face, as spectra are aligned in practice. A measured spectrum counts from the sample's Fermi level, and so lies several eV lower, so it's the distances between the lines here, the substrate's included, that compare with one. A shift is this line less the other, so that a positive one is a higher binding energy. Its initial-state part is the change in the depth of the shell's Kohn–Sham level without a hole, and its final-state part is the rest, which is negative where the hole is better screened. Satellites, multiplets and vibrations are left out.", "method": "Plane-wave PAW DFT in VASP 6.6.1, in r²SCAN, HSE06 and PBEsol, all on that one structure, with a cutoff of 450 eV, real-space projectors, Gaussian smearing of 0.05 eV, the Γ point, and the Coulomb kernel cut off across the vacuum. The PAW files are Al_GW, N_GW, O, H, Hf_sv_GW and C. Each energy is the difference of two self-consistent total energies, with and without the hole (ΔSCF). The hole is spherical and has no spin, and the rest of the core is frozen. The runs have no spin. The electron leaves the slab. Our own classical correction turns the thin slab, with a hole in every cell, into a thick solid with one hole. It treats the hole as a charge in a layered dielectric (after Komsa and Pasquarello, Phys. Rev. Lett. 110, 095505, 2013), whose permittivity is the slab's own answer to a field in r²SCAN. With a hole the bands' fillings are held, with few or no empty bands, so VASP's warnings of too few bands and of their order are expected. The energy is minimised until a step gains under 3 meV, or for at most 16 steps (twice, if those still gain over 30), in PBEsol from the ground state's orbitals, and then in each other functional from the last one's. That aims at the state which grows out of the ground state, though where the hole pulls an empty level down, electrons can drift into it. Charges are Bader's, from critic2, and count the hole's own. They're only a rough guide to a shift, since a hole makes its atom's basin swell, and the border between two atoms of one element moves easily. So a species' gain of Bader electrons overstates what the hole draws from the slab, most of all where its atom is bonded to the surface. A bond here is a distance within about 0.4 Å of the sum of two covalent radii.", "scale": "The calculation gives only differences, so each functional is made to match one measured line of each element, which no shift depends on: Hf 4f7/2 at 14.2 eV from the Fermi level in hafnium (as given by the X-Ray Data Booklet), with HSE06 made to match r²SCAN on HfCl4 gas instead; N 1s at 405.52 eV in NH3 gas (as given by Jana and Herbert, 2023); C 1s at 290.84 eV in CH4 gas (as given by Wang and Chong, 2025); O 1s at 539.9 eV in H2O gas (as given by Ozaki et al., 2016); Al 2p3/2 at 72.7 eV from the Fermi level in aluminium (as given by Preobrajenski et al., 2021), with HSE06 made to match r²SCAN on AlCl3 gas instead. ", "known_errors": "Our lab check was on OH, water and small molecules on oxides, half of them on TiO₂. r²SCAN missed 14 measured shifts between two lines of one element in one sample by 0.30 eV on average, or 11% of their mean size (HSE06 by 0.31 eV and PBEsol by 0.29 eV), and by 1.1 at most, and had the right sign in 14 of the 14 of 0.2 eV or more. It missed 4 distances between lines of unlike elements by 0.34 eV on average, or 0.16% (HSE06 by 0.26 eV and PBEsol by 0.53 eV), and by 0.5 at most. That met our own marks. It had no case like this one, with such a species on this sort of substrate, so these values' errors may be larger. A transition metal's own line in a compound is less sure: r²SCAN missed 6 measured shifts of Ti, Cr, Fe and Co between gases by 0.45 eV on average, or 18% (HSE06 by 0.30 eV). The scale of Hf and Al is set in a metallic crystal, and carries over to other materials less well. On such scales r²SCAN's binding energies of gases were off from measurements by -0.1 to +0.1 eV for Sn, -1.2 to -0.3 eV for Ti, -1.1 to -0.3 eV for Cr, +0.3 to +0.4 eV for Fe and +0.2 to +0.9 eV for Co (at most 0.3%), and no other element was tested. A distance between such a line and another element's has that error too, and shifts between like compounds should be surer. On the molecules by which we chose the PAW files, r²SCAN's shifts differed on average from those of all-electron PySCF, whose whole core relaxes, by 0.04 eV for Hf (2%; 3 molecules; 0.25 eV in the final-state part alone), 0.04 eV for N (1%; 8 molecules; 0.02 eV in the final-state part alone), 0.05 eV for C (1%; 10 molecules; 0.03 eV in the final-state part alone), 0.03 eV for O (2%; 8 molecules; 0.05 eV in the final-state part alone) and 0.15 eV for Al (6%; 6 molecules; 0.09 eV in the final-state part alone). In tests on a few insulators and semiconductors, a line moved by 0.03 eV on average and 0.16 at most with the holes twice as far apart, at the same coverage (21 holes, in PBEsol); by 0.03 eV on average and 0.10 at most with a thicker slab (9 holes, in PBEsol); by 0.01 eV on average and 0.08 at most with a finer k-mesh (15 holes, in PBEsol); by 0.03 eV on average and 0.13 at most with a cutoff of 600 eV and exact projectors (9 holes, in r²SCAN). Between our thin slabs of one compound, the distance of the substrate's own lines from each other varies by up to about 0.4 eV (0.7 in SrTiO₃). No shift of a surface species from a free molecule was checked against measurements, and such a one also has the error of the face's vacuum level. The lines are for this coverage, and include the field of the species in the other cells. In three PBEsol tests outside metals, a quarter of the coverage moved a line by 0.14 to 0.37 eV, or 14 to 27% of the species' change to the vacuum level. A line also depends on its structure: bonds 0.02 Å shorter moved one molecule's Hf 4f by 0.22 eV.", "substrate": {"about": "Its own lines are of a hole on one atom near the clean slab's middle, which is only 6 Å under its outermost atoms, moved by their initial-state shifts to the mean of that element's atoms there.", "binding_energy_eV": {"Al 2p3/2": {"r²SCAN": 78.35, "HSE06": 78.31, "PBEsol": 78.13}, "N 1s": {"r²SCAN": 401.78, "HSE06": 401.89, "PBEsol": 401.87}}, "electronic_permittivity_in_the_slab's_middle_in_r²SCAN": 4.1, "change_of_the_vacuum_level_from_the_clean_face's_in_r²SCAN_eV": 0.27}, "lines": [{"line": "Hf 4f7/2", "atom": "Hf1", "which_is": "Hf in Hf(NMe2)4, bonded to 4 N, and to O of the surface", "atoms_like_it_with_itself": 1, "bond_lengths_ang": {"N": [2.04, 2.05, 2.06, 2.11], "surface O": [2.4]}, "height_over_the_clean_face's_outermost_heavy_atom_ang": 2.4, "binding_energy_eV": {"r²SCAN": 19.45, "HSE06": 19.44, "PBEsol": 19.11}, "shifts": [{"from": "free Hf(NMe2)4's Hf bonded to 4 N", "eV": {"r²SCAN": -0.74, "HSE06": -0.75, "PBEsol": -0.81}, "initial-state_part_in_r²SCAN_eV": 0.11, "final-state_part_in_r²SCAN_eV": -0.85}], "in_r²SCAN": {"bader_charge_without_and_with_the_hole_e": [2.38, 2.38], "species'_gain_of_bader_electrons_with_the_hole": 0.12, "correction_for_the_hole's_images_already_included_eV": 4.44}}, {"line": "N 1s", "atom": "N2", "which_is": "N in Hf(NMe2)4, bonded to 2 C and Hf", "atoms_like_it_with_itself": 4, "bond_lengths_ang": {"C": [1.44, 1.45], "Hf": [2.06]}, "height_over_the_clean_face's_outermost_heavy_atom_ang": 2.6, "binding_energy_eV": {"r²SCAN": 401.89, "HSE06": 401.93, "PBEsol": 402.02}, "shifts": [{"from": "the substrate's own line", "eV": {"r²SCAN": 0.11, "HSE06": 0.04, "PBEsol": 0.15}, "initial-state_part_in_r²SCAN_eV": -0.45, "final-state_part_in_r²SCAN_eV": 0.56}, {"from": "free Hf(NMe2)4's N bonded to 2 C and Hf", "eV": {"r²SCAN": -1.06, "HSE06": -1.07, "PBEsol": -1.1}, "initial-state_part_in_r²SCAN_eV": -0.2, "final-state_part_in_r²SCAN_eV": -0.86}], "in_r²SCAN": {"bader_charge_without_and_with_the_hole_e": [-1.31, -1.21], "species'_gain_of_bader_electrons_with_the_hole": 0.09, "range_of_the_like_atoms'_initial-state_shifts_from_this_one_eV": [-0.28, 0.32], "correction_for_the_hole's_images_already_included_eV": 4.42}}, {"line": "C 1s", "atom": "C3", "which_is": "C in Hf(NMe2)4, bonded to 3 H and N", "atoms_like_it_with_itself": 8, "bond_lengths_ang": {"H": [1.09, 1.1, 1.1], "N": [1.46]}, "height_over_the_clean_face's_outermost_heavy_atom_ang": 3.1, "binding_energy_eV": {"r²SCAN": 289.96, "HSE06": 289.98, "PBEsol": 289.89}, "shifts": [{"from": "free Hf(NMe2)4's C bonded to 3 H and N (the mean of 8 such atoms, at 290.92 eV in r²SCAN, which lie from 290.85 to 290.98)", "eV": {"r²SCAN": -0.96, "HSE06": -0.96, "PBEsol": -1.0}, "initial-state_part_in_r²SCAN_eV": -0.08, "final-state_part_in_r²SCAN_eV": -0.88}], "in_r²SCAN": {"bader_charge_without_and_with_the_hole_e": [0.36, -0.74], "species'_gain_of_bader_electrons_with_the_hole": 0.08, "range_of_the_like_atoms'_initial-state_shifts_from_this_one_eV": [-0.41, 0.26], "correction_for_the_hole's_images_already_included_eV": 4.45}}, {"line": "O 1s", "atom": "O4", "which_is": "surface O bonded to H and Al, and to Hf of the species", "atoms_like_it_with_itself": 1, "bond_lengths_ang": {"H": [0.99], "Al": [1.76], "species Hf": [2.4]}, "hydrogen_bonds": ["donated to O, 1.81 Å from the H"], "height_over_the_clean_face's_outermost_heavy_atom_ang": 0.1, "binding_energy_eV": {"r²SCAN": 536.33, "HSE06": 536.31, "PBEsol": 536.21}, "in_r²SCAN": {"bader_charge_without_and_with_the_hole_e": [-1.5, -0.92], "correction_for_the_hole's_images_already_included_eV": 4.18}}], "agreement_of_the_functionals": {"shifts_whose_sign_they_agree_on": 3, "shifts_whose_sign_they_disagree_on": 0, "other_shifts_within_0.1_eV_of_zero_in_one_or_more": 1, "their_mean_span": "0.07 eV, or 9% of the shifts' mean size"}, "clean_face's_top_atoms'_binding_energies_in_r²SCAN_eV": ["O bonded to H and Al, 0.0 Å deep: 536.44", "N bonded to H and 3 Al, 1.7 Å deep: 402.84", "N bonded to 4 Al, 2.6 Å deep: 401.86"], "structure": {"about": "In Å, with z along the outward normal. The atoms with lines are numbered, and the rest of the species and the slab's nearest atoms follow.", "cell_ang": [[10.556, 0.0, 0.0], [-4.685, 8.773, 0.0], [0.0, 0.0, 29.0]], "atoms": ["Hf1 0.00 0.00 0.00", "N2 0.99 1.81 0.14", "C3 -2.96 -0.75 0.64", "O4 0.27 0.42 -2.34", "C -2.78 1.19 -0.72", "N -2.09 0.00 -0.27", "H -2.99 1.90 0.11", "H -2.18 1.74 -1.45", "H -3.75 0.95 -1.18", "H -3.25 -0.15 1.51", "H -2.45 -1.64 1.01", "H -3.88 -1.07 0.13", "C 2.49 -1.81 -0.40", "N 1.06 -1.70 -0.38", "C 0.34 -2.94 -0.55", "H 2.90 -2.00 -1.40", "H 2.95 -0.88 -0.05", "H 2.86 -2.62 0.25", "H 0.46 -3.36 -1.56", "H -0.73 -2.79 -0.39", "H 0.68 -3.72 0.16", "C 0.69 3.02 -0.58", "C 2.02 2.05 1.13", "H -0.05 2.84 -1.37", "H 1.59 3.45 -1.05", "H 0.28 3.81 0.07", "H 2.21 1.16 1.72", "H 2.97 2.36 0.65", "H 1.74 2.87 1.82", "C -0.67 0.64 2.86", "N -0.03 -0.35 2.02", "C 0.50 -1.43 2.81", "H -1.08 1.46 2.25", "H -1.49 0.22 3.45", "H 0.05 1.10 3.56", "H 0.99 -2.17 2.18", "H 1.24 -1.06 3.55", "H -0.28 -1.94 3.39", "H 1.18 0.77 -2.18", "H -2.35 -0.97 -1.67", "Al -0.07 0.64 -4.06", "H -3.90 1.17 -3.22", "H -1.47 4.74 -1.93", "H -4.34 3.31 -1.88", "H -1.17 2.67 -3.26", "H -4.30 -4.69 -3.22", "H -3.46 6.98 -3.15", "O -2.14 4.33 -2.48", "H 3.43 1.85 -1.86", "H -1.57 -3.22 -3.21", "H -4.55 -2.51 -2.01", "O -5.02 2.93 -2.45", "H 3.94 -0.31 -3.21", "O -5.32 -2.90 -2.46", "O -2.68 -1.50 -2.46", "O 2.84 1.43 -2.49", "N -0.97 2.29 -4.19", "N 1.56 0.84 -4.99", "N -3.70 0.82 -4.17", "N -3.29 6.66 -4.12", "N -4.09 -5.04 -4.17", "Al -2.40 4.98 -4.07"]}, "run_times": ["the ground state of a slab in VASP, in PBEsol and then r²SCAN and then HSE06, with its answer to a field (169 atoms): 1,730 s on 16 vCPUs (AMD EPYC).", "a core hole of a slab in VASP, in PBEsol and then r²SCAN and then HSE06, 4 runs (169 atoms): 631 to 1,086 s each on 16 vCPUs (AMD EPYC, Intel Xeon)."]}